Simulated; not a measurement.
{"film": "amorphous In–Ga–Zn oxide (In:Ga:Zn = 2:1:3)", "defect": "an oxygen vacancy", "method": "Plane-wave PAW DFT in VASP 6.6.1, with the potentials In_d, Ga_d_GW, Zn, O and H, at 450 eV, in a periodic amorphous cell of about 72 metal atoms, made self-consistent at the one k-point (¼, ¼, ¼). Each run begins with a rough one in PBEsol, which in a charged cell gives a BRMIX warning, as it starts from neutral atoms. Every run is a single point at a structure that r²SCAN relaxed in our DFT code, in a cell that a learned potential had quenched. A defect's structure is a minimum from a search about one site. It needn't be the lowest there, nor its charge the stable one. The cell has one defect for about 100 O, and a uniform background cancels any charge. Its O are matched to the perfect film's by the least movement, which also names any vacant site, and a distance from the defect is from the nearest of that site and its H. r²SCAN and LAK are meta-GGAs, and HSE06 is a screened hybrid. A quadrupole coupling, as NMR sees it, is C_Q = eQV_zz/h, where V_zz is the largest principal value in size of the electric field gradient at the nucleus, with the atoms at rest and no spin. η is that tensor's asymmetry, from 0 to 1, and near 1 the sign of C_Q means little. Q is 2.85783 for ²H, −25.58 for ¹⁷O, 772 for ¹¹⁵In, 107 for ⁷¹Ga and 122 for ⁶⁷Zn, in mb (Pyykkö, Mol. Phys. 116, 1328, 2018), the last good to 8%. The cores are frozen, so their polarisation is left out. The atoms described are any H, any hydroxyl's O, the nearest metal to any H on metal and, where electrons are trapped, the nearby metal or pair of metals whose spheres gain most s electrons in r²SCAN. Beside an H, those must also match the metals that hold the electrons in our DFT code. If that leaves no O or no metal, the most changed one is added, which is that within 4 Å whose 1s level the defect moves most, up or down. In, Ga and Zn count as bonded to O within 2.65, 2.35 and 2.5 Å, and to H within 2.45, 2.2 and 2.25, and H to O within 1.3.", "film's_making": "The film is modelled by 7 cubic, periodic and stoichiometric cells of 162 atoms, with no surface and no hydrogen of their own. A learned potential cooled each from a melt, at 10 K/ps from 1,900 to 700 K, at no pressure. 3 more of this film's cells were dropped for beginning to crystallise. r²SCAN relaxed the cells to zero pressure, though a cube keeps a shear stress of about 1 GPa, and aged them: it put a vacancy (neutral, and +2) or a proton at each O, or a hydride beside each metal atom, relaxed, undid that and relaxed again, and kept any form that was over 0.04 eV lower with no O–O or metal–metal bond. A wider search can still find lower ones. A sputtered or ALD film isn't made so, and its structure may differ.", "known_errors": "Against PySCF's r²SCAN with all electrons in 11 small molecules, the gradients at In, Ga and Zn were on average 10 to 12% too small with the usual potentials, and 2 to 4% with semicore ones, which free the next s and p shells. With either they were about 4% too small at O, and 3% too large at H. In four cells of amorphous InGaZnO₄, semicore potentials raised In's by 10%, Ga's by 9% and Zn's by 4%. No value here is corrected for that. In five defects' cells with the usual potentials, a cutoff of 600 eV or four k-points moved an element's in r²SCAN by under 1% on average. No larger cell was tried, and no second code has repeated a film.", "lab_check": "Against seven measured couplings of Zn, Ga and O in crystalline oxides and hydroxides, r²SCAN's median miss was 20%, which misses our bar of 15%, LAK's 20% and HSE06's 18%. r²SCAN's were 20 to 26% too small at three Ga, 43% at the one Zn, and up to 17% too large at three O. With semicore potentials, which we tried afterwards, its median miss was 18%. We found none at In or H, or in a film.", "series": "Quadrupole couplings: oxygen vacancies in amorphous In–Ga–Zn oxide (In:Ga:Zn = 2:1:3)", "cell": {"name": "cell 5, site 73", "atoms_with_no_defect": "In24 Ga12 Zn36 O90", "side_Å": 12.71, "film's_density_g/cm³": 6.06}, "charge": "0", "metals_about_the_vacant_site_in_the_perfect_film": "In3Zn", "atoms_within_4_Å_of_the_defect_or_described_below,_by_their_numbers_in_this_cell,_xyz_in_Å": "the vacant site: 0.00 0.00 0.00; Zn 70: -1.43 -0.27 1.20; In 21: 0.64 -1.70 -0.67; In 8: 1.64 0.85 0.97; In 13: -0.34 0.96 -2.10; O 116: 0.67 -0.81 -2.68; O 100: -1.48 2.38 -0.74; O 89: 0.53 2.68 0.97; O 91: 0.13 -2.72 1.19; O 85: 2.97 -0.16 -0.22; O 74: -0.78 -0.51 2.99; O 99: -2.59 -1.72 0.54; O 72: -2.68 1.30 1.27; O 109: 1.68 1.94 -2.01; O 81: -2.45 0.21 -2.16; O 148: -1.06 -2.72 -1.53; Ga 30: -1.33 2.72 1.40; O 127: 1.87 0.03 2.88; Zn 61: 0.73 -1.83 2.87; Zn 55: -2.72 -1.62 -1.48; Zn 59: 0.84 3.35 -0.92; O 107: 2.39 -2.63 -1.39; Ga 25: -1.63 -3.26 1.13; In 17: -3.51 1.57 -0.83; Zn 58: 3.49 1.16 -1.53", "about_this_form": ["In r²SCAN this form's highest filled level lies 0.3 to 0.7 eV under the conduction edge. "], "nuclei": [{"nucleus": "¹⁷O of atom 116", "is": "the most changed O within 4 Å", "neighbours_(and_how_many_O_each_metal_has)": "Zn at 2.00 Å (4 O), In at 2.12 Å (5 O), In at 2.20 Å (4 O), Zn at 2.27 Å (5 O)", "from_the_defect_Å": 2.88, "in_the_perfect_film": "Zn at 1.99 Å (4 O), In at 2.15 Å (6 O), In at 2.19 Å (5 O), Zn at 2.23 Å (5 O)", "moved_from_there_Å": 0.08, "in_the_perfect_film_in_r²SCAN": {"C_Q_MHz": 2.51, "η": 0.74}, "C_Q_MHz": {"r²SCAN": -3.06, "LAK": -2.94, "HSE06": -3.11}, "η": {"r²SCAN": 0.87, "LAK": 0.83, "HSE06": 0.92}}, {"nucleus": "¹¹⁵In of atom 8", "is": "a metal with a share of the trapped electrons", "neighbours": "O at 2.06, 2.09, 2.14 and 2.24 Å; nearest metal Zn at 3.13 Å", "from_the_defect_Å": 2.09, "in_the_perfect_film": "O at 2.05, 2.08, 2.13, 2.18 and 2.20 Å; nearest metal Zn at 3.07 Å", "moved_from_there_Å": 0.12, "s_electrons_gained_in_r²SCAN": 0.06, "in_the_perfect_film_in_r²SCAN": {"C_Q_MHz": 160, "η": 0.65}, "C_Q_MHz": {"r²SCAN": 159, "LAK": 152, "HSE06": 166}, "η": {"r²SCAN": 0.9, "LAK": 0.9, "HSE06": 0.9}}, {"nucleus": "¹¹⁵In of atom 21", "is": "a metal with a share of the trapped electrons", "neighbours": "O at 2.10, 2.16, 2.18 and 2.20 Å; nearest metal Zn at 3.10 Å", "from_the_defect_Å": 1.94, "in_the_perfect_film": "O at 2.08, 2.14, 2.14, 2.16 and 2.19 Å; nearest metal Zn at 3.03 Å", "moved_from_there_Å": 0.2, "s_electrons_gained_in_r²SCAN": 0.06, "in_the_perfect_film_in_r²SCAN": {"C_Q_MHz": 165, "η": 0.88}, "C_Q_MHz": {"r²SCAN": -137, "LAK": -131, "HSE06": -143}, "η": {"r²SCAN": 0.78, "LAK": 0.77, "HSE06": 0.74}}], "other_atoms_within_4_Å": {"columns": "the atom (and its neighbours), its distance from the defect in Å, C_Q in MHz in the perfect film in r²SCAN, the same here in r²SCAN, LAK and HSE06, and η here in r²SCAN", "rows": ["Zn 70 (3 O, was 4 O) 1.89 -8.1 20.5 19.7 20.1 0.72", "In 13 (5 O, was 6 O) 2.34 77 -119 -117 -128 0.92", "O 100 (In2GaZn, was In2GaZn2) 2.90 0.90 -2.23 -2.17 -2.29 0.44", "O 89 (InGaZn) 2.90 4.31 4.70 4.43 4.88 0.53", "O 91 (InGaZn) 2.98 5.08 4.87 4.57 5.04 0.49", "O 85 (InGaZn) 2.98 4.87 5.03 4.65 5.25 0.61", "O 74 (InZn3) 3.13 -1.64 -2.04 -1.88 -2.07 0.11", "O 99 (GaZn3) 3.15 -2.02 2.13 2.06 2.18 0.63", "O 72 (In2GaZn) 3.23 -2.17 -2.36 -2.22 -2.45 0.57", "O 109 (In2Zn2) 3.26 -3.38 -3.69 -3.55 -3.89 0.81", "O 81 (In2Zn2) 3.27 -1.08 1.08 1.04 1.14 0.70", "O 148 (InZn3) 3.30 -1.54 -1.15 -1.17 -1.18 0.35", "Ga 30 (5 O) 3.33 13.3 11.5 11.5 11.9 0.54", "O 127 (In2Zn2) 3.43 3.43 3.67 3.49 3.79 0.57", "Zn 61 (4 O) 3.48 33.2 33.7 34.4 34.1 0.75", "Zn 55 (4 O) 3.49 11.8 12.8 13.1 13.0 0.89", "Zn 59 (4 O, was 5 O) 3.57 12.0 12.3 12.6 12.6 0.46", "O 107 (InGaZn) 3.81 5.14 5.05 4.76 5.26 0.19", "Ga 25 (4 O) 3.82 -12.3 -13.3 -13.2 -13.8 0.73", "In 17 (5 O) 3.93 230 246 243 261 0.68", "Zn 58 (4 O) 3.98 19.7 20.4 20.8 20.7 0.73"]}, "run_times": ["r²SCAN ground state, with core levels and field gradients, in VASP, 2 runs (161 to 162 atoms): 592 to 600 s each on 16 vCPUs (AMD EPYC).", "LAK ground state, with core levels and field gradients, in VASP (161 atoms): 752 s on 16 vCPUs (AMD EPYC).", "HSE06 ground state, with core levels and field gradients, in VASP (161 atoms): 3,256 s on 16 vCPUs (AMD EPYC)."]}